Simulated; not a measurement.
{"formula": "Ag4HgGe2S7", "space_group": "Cc", "property": "point defect", "of": {"defect": "Ag vacancy", "site": ["Ag", "4a", 0.2144, 0.3136, 0.0716]}, "method": {"name": "DD-RSH-CAM supercell at one k-point, with the atoms held where r²SCAN left them after a search in PBEsol, and corrected for its size", "program": "VASP 6.6.1, with our DFT code for the band gap and the permittivities, and pydefect 0.10.1 for the correction", "known_error": "This sort of defect wasn't checked systematically, but donors' levels deeper than 0.1 eV were 0.4 eV from measured ones on average, and anion vacancies' 0.2 eV."}, "notes": ["Only the nearest neighbours are listed, so longer bonds may be left out.", "The remaining notes are on the crystal's structure and ground state.", "r²SCAN puts Cu's and Ag's filled d levels too high, so such a compound's gap is typically 0.6 to 1.1 eV too narrow, and can close."], "values": {"host_band_gap_eV": 2.03, "stable_charges": [1, -1], "transition_levels": [{"charges": "+1/-1", "above_valence_band_eV": 0.8, "below_conduction_band_eV": 1.23}]}, "structure": {"cell": {"a": 17.621, "b": 6.818, "c": 10.585, "beta": 92.79}, "sites": [["Ag", "4a", 0, 0.1067, 0], ["Ag", "4a", 0.0644, 0.2815, 0.3645], ["Ag", "4a", 0.2144, 0.3136, 0.0716], ["Ag", "4a", 0.2775, 0.1711, 0.4555], ["Hg", "4a", 0.4293, 0.1648, 0.186], ["Ge", "4a", 0.1385, 0.179, 0.7119], ["Ge", "4a", 0.3487, 0.3291, 0.7844], ["S", "4a", 0.0495, 0.3299, 0.8215], ["S", "4a", 0.1074, 0.1254, 0.1683], ["S", "4a", 0.1638, 0.3384, 0.5404], ["S", "4a", 0.2439, 0.1703, 0.8556], ["S", "4a", 0.3147, 0.3594, 0.2522], ["S", "4a", 0.3902, 0.1855, 0.6122], ["S", "4a", 0.4342, 0.2882, 0.9418]], "relaxed_in": "r²SCAN", "starting_structure": "a calculated one from the Materials Project"}, "ground_state": {"method": "r²SCAN", "program": "our DFT code", "energy_above_hull_meV_per_atom": 3, "magnetic_order": "none"}, "notes_on_the_results": {"notes": ["Charges from +1 to −1 were calculated, in a supercell of 84 atoms whose images lie 10.6 Å apart. There, at one mean-value k-point, away from Γ, VASP relaxed ten defect structures with PBEsol, and then, with r²SCAN, the best at each charge that the defect held. A relaxation stops, often at its first step in the second functional, once it is predicted to gain under 4 meV more in the first or 8 meV in the second, and that gain is counted. One that runs out of steps may have up to 50 meV left. The size correction (after Kumagai and Oba) uses a static permittivity of 11.6 to 14.5 by axis. Of three sites it is on the one that is lowest at a charge of −1, by 0.07 and 0.08 eV in PBEsol. Its other charges were started only there, and on another site its levels may differ. Of the four sites that Ag has, only three were calculated.", "VASP then ran DD-RSH-CAM on two of the defect's structures and on the perfect cell, with the atoms held. Those are the states that were stable in r²SCAN or might become so, and the hybrid hasn't tested any other charge. The valence-band top is the perfect cell's highest level, moved by r²SCAN's step from its k-point to the true top, and the gap of 2.0 eV is DD-RSH-CAM's by our DFT code. These values leave out spin–orbit coupling, which hardly changes the ground state's gap. DD-RSH-CAM's share of exact exchange falls from 100% at short range to 14% at long range, which is the inverse of the crystal's electronic permittivity, and is half way between at 0.4 Å.", "As the Fermi level rises through the gap, the defect's charge goes from +1 to −1. (+1/−1) lies 0.80 eV above the valence-band top and 1.23 eV below the conduction-band bottom. It takes more than one electron at once (negative U), and there the charge 0 lies 0.71 eV higher by a hydrogen-like estimate.", "Counting from the valence-band top, the study from r²SCAN's energies, in HSE06's gap of 1.6 eV, has (+1/−1) at 0.40 eV. That puts (+1/−1) 1.22 eV below HSE06's conduction-band bottom.", "At a charge of −1, its 4 nearest S (at first 2.54 to 2.56 Å away) move about 0.15 Å inwards. At a charge of +1, one S atom nearby moves 1.0 Å, and then has 1 S at 2.07 Å and 1 Ge at 2.27 Å, while one other S atom moves 0.9 Å towards the site."]}, "run_times": {"this_property": ["Our DFT code, r²SCAN DFPT permittivity and Born charges with their ground state (28 atoms, 45 k-points, 144-point k-mesh for the density and further k-points of its own for the field's response): 8.1 min on 16 vCPUs (AMD EPYC).", "Our DFT code, RPA@r²SCAN dielectric matrix at one q-point with its ground state (28 atoms, 3 k-points, 2,649 empty bands, 100 eV screening cutoff): 4.4 min on 16 vCPUs (AMD EPYC).", "Our DFT code, DD-RSH-CAM single point (28 atoms, 30 k-points): 9.1 min on 32 vCPUs (AMD EPYC).", "Our DFT code, DD-RSH-CAM's screened stand-in single point with band energies (28 atoms, 30 k-points, bands at 3 k-points): 9.4 min on 32 vCPUs (AMD EPYC).", "Our DFT code, HSE06 single point with band energies (28 atoms, 30 k-points, bands at 3 k-points): 9.1 min on 32 vCPUs (AMD EPYC).", "Our DFT code, r²SCAN single point with band energies (28 atoms, 30 k-points, bands at 4 k-points): 18 s on 16 vCPUs (AMD EPYC).", "Our DFT code, r²SCAN DFPT Γ-point phonons, permittivity and Born charges with their ground state (28 atoms, 45 k-points, 144-point k-mesh for the density and further k-points of its own for the field's response): 14 min on 16 vCPUs (AMD EPYC).", "Our DFT code, r²SCAN DFPT Γ-point phonons with their ground state (28 atoms, 162 k-points): 23 min on 16 vCPUs (AMD EPYC).", "pydefect, finite-size charge corrections, 11 runs: 2 to 3 s each on 4 vCPUs (AMD EPYC), summing to 27 s.", "Its runs, timed or not, include those on the perfect crystal, and the semilocal search for the defect's structures."]}}